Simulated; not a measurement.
{"formula": "Nb3NiB7", "space_group": "Cmcm", "property": "optical response and colour of a metal", "method": {"name": "r²SCAN", "program": "dft", "known_error": "In our tests on 21 metals, its reflectance near 633 nm missed the measured one by 4 percentage points in the median, but by 19 to 28 in copper, TiN and AuAl₂, and in an earlier test by 38 in VN."}, "notes": ["The spectrum is that of independent particles, without local fields or spin–orbit coupling. The free electrons' damping isn't calculated, but taken as 0.1 eV. The transitions between bands are smeared by 0.1 eV, and their lifetimes, which would smooth peaks and dips, are left out.", "A reflectance is a flat surface's at normal incidence, and the colour is that of its mirror reflection in daylight. They and ε are means over polarisations. The film is free-standing and has that mean ε, and the sunlight is AM1.5G. The sphere is far smaller than the wavelength, and a value for a range is a mean over photon energy.", "The lowest plasmon is taken as the first energy at which ε₁ rises through zero with an ε₂ under 2, or under 5 if that zero is sharp. The strongest peak of energy loss can lie far higher. Over 8 eV ε₁ often grazes zero, so the plasmon can be many eV wide, and another zero could have counted. Its energy hasn't been tested against measurement."], "structure": {"cell": {"a": 3.191, "b": 14.401, "c": 8.739}, "sites": [["Nb", "4c", 0, 0.2472, 0.25], ["Nb", "8f", 0, 0.1072, 0.5539], ["Ni", "4c", 0, 0.0489, 0.25], ["B", "4c", 0, 0.4306, 0.25], ["B", "8f", 0, 0.2723, 0.5321], ["B", "8f", 0, 0.367, 0.6506], ["B", "8f", 0, 0.4854, 0.5936]], "relaxed_in": "r²SCAN", "starting_structure": "a calculated one from the Alexandria database"}, "values": {"unscreened_plasma_energy_of_free_electrons_eV": 3.89, "least_unscreened_plasma_energy_over_polarisations_eV": 3.66, "polarisation_of_plasmon_and_onset": "along a", "lowest_plasmon_eV": 23.36, "interband_onset_eV": null, "reflectance_percent": {"450 nm": 53, "550 nm": 58, "633 nm": 61, "650 nm": 61}, "permittivity_at_633_nm": {"ε1": -3.2, "ε2": 26}, "interband_ε2": {"0.5 eV": 81, "0.75 eV": 46, "1 eV": 39, "1.25 eV": 35, "1.5 eV": 31, "2 eV": 25, "3 eV": 12, "5 eV": 10}, "plasmonic_quality_−ε1/ε2_at_633_nm": 0.12, "colour_CIELAB": {"L*": 81, "a*": -1, "b*": 6, "C*": 6}, "sunlight_absorbed_by_an_opaque_piece_percent": 39, "daylight_through_a_10_nm_film_percent": 19, "width_of_hyperbolic_range_eV": 0.0, "absorption_of_a_small_sphere_in_water_um2_per_um3": {"400 to 700 nm": 15, "700 to 1350 nm": 4.1}, "mean_interband_ε2_from_800_to_2500_nm": 43}, "ground_state": {"method": "r²SCAN", "program": "dft", "energy_above_hull_meV_per_atom": 95, "magnetic_order": "none"}, "notes_on_the_results": {"notes": ["The free electrons' plasma energy is 3.89 eV (4.1 along a, 3.7 along b and 3.9 along c). The plasmon is given for light polarised along a, where the crystal conducts best. That polarisation's ε₁ first rises through zero at 3.28 eV, but with an ε₂ of 11 that is too damped to count as a plasmon. The lowest zero that is sharp, or has little loss, is the plasmon at 23.36 eV.", "For light polarised along a, the ε₂ of the transitions between bands is already over 1 at 0.3 eV, the lowest energy that is looked at, so no onset is given. A clear window, in which it stays under 1 just above the plasmon, is looked for only where the plasmon lies under 5 eV.", "At 633 nm, by axis, ε is −10 + 23i along a, −0.80 + 27i along b and 1.2 + 28i along c. Depending on the polarisation, it reflects 65% along a, 59% along b and 59% along c, a contrast of 7 points by the unrounded values.", "The absorption of a small sphere of it in water has no strong, clear peak between 0.5 and 5 eV, but rises to 42 μm² per μm³ by 5 eV. The sphere's plasmon needs ε₁ near −3.5 and a small ε₂.", "From 0.80 eV to 2.07 eV, ε₁ is negative for one polarisation and positive for another, and that is the widest of several such stretches. But to count as hyperbolic it has to be larger in size than ε₂ in both, and no such range is 0.05 eV wide. Within that stretch it comes nearest at 1.68 eV, where ε is −13 + 28i along a, 5.6 + 33i along b and 6.8 + 28i along c."]}, "run_times": {"this_property": ["r²SCAN single point with independent-particle optics (22 atoms, 375 k-points, 190 bands, k·p interpolation between the k-points): 69 s on 16 vCPUs (AMD EPYC)."]}}